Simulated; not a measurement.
{"formula": "TaCoAs", "space_group": "P-62m", "property": "plasma frequency and Fermi velocity", "method": {"name": "r²SCAN", "program": "The DFT code and BoltzTraP2 26.3.1", "known_error": "In our tests on 28 metals, its plasma frequencies missed the measured ones by 13% in the median and were mostly too high, most of all in the magnets Fe and FeSn, at 1.7 and 2.6 times the measured."}, "notes": ["BoltzTraP2 interpolated the bands from 864 irreducible k-points. The sums over the Fermi surface are at 300 K, without spin–orbit coupling. The plasma frequency is Drude's, unscreened. All electrons are taken to have one mean free path λ, which isn't calculated. Correlations that make electrons heavier are left out.", "The remaining notes are on the crystal's structure and ground state.", "r²SCAN puts the magnetic metals Cr, Fe and Co too low in energy beside many of their compounds, so one that has been made can seem unstable, most of all where that element is among its competing phases."], "caution": "The crystal's structure or ground state is in some doubt; see the notes after the results.", "values": {"plasma_frequency_eV": 2.32, "rms_fermi_velocity_1e5_m_per_s": 2.05, "resistivity_times_mean_free_path_1e-16_ohm_m2": 21.9, "lowest_plasma_frequency_eV": 2.11, "highest_plasma_frequency_eV": 2.69, "resistivity_times_mean_free_path_along_best_axis_1e-16_ohm_m2": 17.5, "resistivity_times_mean_free_path_along_worst_axis_1e-16_ohm_m2": 25.0}, "structure": {"cell": {"a": 6.205, "c": 3.739}, "sites": [["Ta", "3f", 0.4097, 0, 0], ["Co", "3g", 0.739, 0, 0.5], ["As", "1a", 0, 0, 0], ["As", "2d", "1/3", "2/3", 0.5]], "relaxed_in": "r²SCAN", "starting_structure": "a calculated one from the Open Quantum Materials Database"}, "ground_state": {"method": "r²SCAN", "program": "dft", "energy_above_hull_meV_per_atom": 146, "magnetic_order": "none"}, "notes_on_the_results": {"notes": ["The plasma frequency is 2.11 eV in the ab plane and 2.69 along c, with a root mean square of 2.32. On their own k-mesh, these sums have 0.68 states per eV and atom at the Fermi level.", "The resistivity times λ is 25.0 × 10⁻¹⁶ Ω m² in the ab plane and 17.5 along c, with a harmonic mean of 21.9.", "The remaining notes are on the crystal's structure and ground state.", "Another structure of this formula, one from the Materials Project in space group Pnma, lies 81 meV per atom below the crystal."]}, "run_times": {"this_property": ["r²SCAN single point with band energies, 2 runs (9 atoms, 539 k-points): 24 s (bands at 70 k-points) and 35 s (bands at 160 k-points) on 4 vCPUs (Intel Xeon).", "r²SCAN single point with band energies, 5 runs (9 atoms, 539 k-points): from 14 s to 45 s (both of those: bands at 320 k-points) on 16 vCPUs, summing to 2.3 min.", "BoltzTraP2, band interpolation and Boltzmann transport, 4 runs (9 atoms, 6 bands): from 3 s (70 irreducible k-points) to 7 s (864 irreducible k-points) on 4 vCPUs (Intel Xeon), summing to 17 s.", "Together these used 42 vCPU-minutes."]}}